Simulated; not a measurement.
{"formula": "CdAl4As4Se", "space_group": "R3m", "property": "point defect", "of": {"defect": "N on Se's site"}, "method": {"name": "r²SCAN supercell at one k-point, searched from several starting structures in PBEsol, corrected for its size, and set against HSE06's band edges", "program": "VASP 6.6.1, with our DFT code for the band edges and the permittivity, and pydefect 0.10.1 for the correction", "known_error": "Twenty-four acceptors' levels were 0.26 eV from measured ones on average, and mostly too deep; formation energies were 0.5 eV off for Schottky and Frenkel pairs, nearly all in halides, and a like calculation of neutral oxygen vacancies was 0.8 eV off."}, "notes": ["Charges from +1 to −1 were calculated, in a supercell of 70 atoms whose images lie 10.7 Å apart. There, at one mean-value k-point, away from Γ, VASP relaxed ten defect structures with PBEsol, and then, with r²SCAN, the best at each charge that the defect held. A relaxation stops, often at its first step in the second functional, once it is predicted to gain under 4 meV more in the first or 8 meV in the second, and that gain is counted. One that runs out of steps may have up to 50 meV left. The size correction (after Kumagai and Oba) uses a static permittivity of 10.2 to 10.5 by axis.", "N₂ is taken as no richer than at 1000 K and 1 bar, and all else is at 0 K.", "Only the nearest neighbours are listed, so longer bonds may be left out.", "The remaining notes are on the crystal's structure and ground state.", "The gap in r²SCAN is typically 20 to 30% too narrow, by our tests."], "caution": "Some of these results are doubtful; see the notes after them.", "values": {"host_band_gap_eV": 2.24, "stable_charges": [0, -1], "transition_levels": [{"charges": "0/-1", "above_valence_band_eV": 0.09, "below_conduction_band_eV": 2.15, "kind": "shallow acceptor"}], "formation_energy_with_fermi_level_at_valence_band_top_eV": {"0": 3.36, "-1": 3.44}, "formation_energy_with_fermi_level_in_mid_gap_eV": 2.32, "growth_for_these_energies": {"favours_the_defect": "most", "chemical_potentials_from_elements_at_0_K_eV": {"N": -2.12, "Se": -1.3}, "in_equilibrium_with": ["the phases into which the crystal would decompose, in its place", "solid AlAs from the Materials Project", "solid CdSe from the Materials Project", "solid AlN from the Materials Project", "solid Cd₃As₂ from the Materials Project", "solid CdAs₂ from the Materials Project"]}}, "structure": {"cell": {"a": 4.05, "c": 50.354}, "sites": [["Cd", "3a", 0, 0, 0], ["Al", "3a", 0, 0, 0.1964], ["Al", "3a", 0, 0, 0.4], ["Al", "3a", 0, 0, 0.5944], ["Al", "3a", 0, 0, 0.7982], ["As", "3a", 0, 0, 0.0512], ["As", "3a", 0, 0, 0.2455], ["As", "3a", 0, 0, 0.4491], ["As", "3a", 0, 0, 0.8473], ["Se", "3a", 0, 0, 0.642]], "relaxed_in": "r²SCAN", "starting_structure": "a calculated one, made by putting other elements into a structure from the Materials Project or the Crystallography Open Database and relaxing it with the learned potential PET-OMat"}, "ground_state": {"method": "r²SCAN", "program": "our DFT code", "energy_above_hull_meV_per_atom": 11, "magnetic_order": "none"}, "notes_on_the_results": {"notes": ["Aligned by the mean electrostatic potential, HSE06's valence-band top lies 0.24 eV below r²SCAN's, and its conduction-band bottom 0.07 eV above r²SCAN's, whose gap is 1.93 eV with the supercell's settings. Unless it is said below, a deep level stays put while those edges move, so its depth changes by that edge's shift.", "The level (0/−1) is shallow: no deeper state of its hole was found by a search that began in PBEsol, and a hydrogen-like model with a calculated band mass of 0.67 free-electron masses binds it by roughly 0.086 eV.", "At a charge of −1, it has 1 Al at 1.82 Å and 3 Cd at 2.22 Å, where Se had 1 Al at 2.40 Å and 3 Cd at 2.65 Å.", "These energies put the crystal 11 meV per atom above its competing phases of other formulas, which is within the functional's error, so it is taken as level with them, which narrows the chemical potentials' range or fixes them.", "With the Fermi level at the valence-band top, the formation energy is 4.66 eV at a charge of +1. By these runs that charge is never stable, and in a larger cell the defect may not keep it."]}, "run_times": {"this_property": ["Our DFT code, r²SCAN single point (10 atoms, 49 k-points): 10 s on 4 vCPUs (AMD EPYC).", "Our DFT code, HSE06 single point with band energies (10 atoms, 49 k-points, bands at 1 k-point): 46 s on 16 vCPUs (AMD EPYC).", "Our DFT code, r²SCAN single point with band energies (10 atoms, 100 k-points, bands at 4 k-points): 12 s on 4 vCPUs (AMD EPYC).", "Our DFT code, r²SCAN DFPT Γ-point phonons, permittivity and Born charges with their ground state (10 atoms, 100 k-points, 675-point k-mesh for the density and further k-points of its own for the field's response): 54 s on 16 vCPUs (AMD EPYC).", "pydefect, finite-size charge corrections, 10 runs: 2 to 4 s each on 4 vCPUs (AMD EPYC), summing to 27 s.", "Its runs, timed or not, include those on the perfect crystal, and any on an element, but not those behind its hull of competing phases."]}}